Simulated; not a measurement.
{"formula": "Co2Fe3Sb(PO4)6", "space_group": "P1", "property": "Bader charges", "method": {"name": "r²SCAN+U (U = 2.3 eV on Co and 2.5 eV on Fe), with Bader's analysis of the density", "program": "our DFT code", "known_error": "In our tests on over 100 crystals, our DFT code's and VASP's mean charges of an element differed by 0.01 e in the median, and by about 0.3 e at most, in perchlorates, where our DFT code's match a calculation with all the electrons."}, "notes": ["Sites are numbered by element in the order of the structure's list, and are given only where an element's atoms differ by 0.05 e or more.", "A Bader charge is not an oxidation state: in a salt it's usually smaller, and in an alloy it also counts how the atoms share the space.", "Our own script averages the atoms' charges, and gives any maximum of the density on a bond between two like atoms of a non-metal or metalloid to those atoms.", "The values leave out spin–orbit coupling.", "The remaining notes are on the crystal's structure and ground state.", "In our tests on oxides, the gap in r²SCAN with a U missed measured ones by 0.5 eV on average, and was about as often too wide as too narrow.", "r²SCAN+U can choose the wrong magnetic order, or give one to a crystal that really has none.", "With a U, an order of the d orbitals can distort a crystal far more than it really does."], "caution": "The crystal's structure or ground state is in some doubt; see the notes after the results.", "values": {"mean_charges_e": {"Co": 1.52, "Fe": 2.07, "Sb": 3.25, "P": 3.9, "O": -1.5}, "charges_of_unlike_sites_e": {"O1": -1.5, "O2": -1.51, "O3": -1.51, "O4": -1.5, "O5": -1.51, "O6": -1.5, "O7": -1.51, "O8": -1.5, "O9": -1.46, "O10": -1.5, "O11": -1.48, "O12": -1.51, "O13": -1.46, "O14": -1.5, "O15": -1.51, "O16": -1.48, "O17": -1.51, "O18": -1.46, "O19": -1.51, "O20": -1.48, "O21": -1.51, "O22": -1.51, "O23": -1.5, "O24": -1.51}, "mean_basin_volumes_Å3": {"Co": 10.9, "Fe": 7.4, "Sb": 8.7, "P": 2.8, "O": 15.2}}, "structure": {"cell": {"a": 8.481, "b": 8.482, "c": 8.484, "alpha": 60.72, "beta": 60.64, "gamma": 60.73}, "sites": [["Co", "1a", 0, 0, 0], ["Co", "1a", 0.4979, 0.4946, 0.4921], ["Fe", "1a", 0.144, 0.1443, 0.1446], ["Fe", "1a", 0.3546, 0.3542, 0.3559], ["Fe", "1a", 0.8567, 0.8558, 0.8565], ["Sb", "1a", 0.6425, 0.6425, 0.6432], ["P", "1a", 0.0469, 0.4523, 0.754], ["P", "1a", 0.2473, 0.958, 0.5457], ["P", "1a", 0.4524, 0.7538, 0.0476], ["P", "1a", 0.5463, 0.2469, 0.9591], ["P", "1a", 0.7539, 0.0471, 0.4538], ["P", "1a", 0.9593, 0.5459, 0.2471], ["O", "1a", 0.0579, 0.2557, 0.9101], ["O", "1a", 0.0927, 0.9365, 0.7435], ["O", "1a", 0.1095, 0.5041, 0.321], ["O", "1a", 0.1909, 0.9891, 0.387], ["O", "1a", 0.2381, 0.4434, 0.5887], ["O", "1a", 0.2551, 0.9087, 0.06], ["O", "1a", 0.3213, 0.1083, 0.504], ["O", "1a", 0.3876, 0.1899, 0.9906], ["O", "1a", 0.4145, 0.7543, 0.561], ["O", "1a", 0.444, 0.5885, 0.2391], ["O", "1a", 0.4913, 0.686, 0.8863], ["O", "1a", 0.5044, 0.3209, 0.1094], ["O", "1a", 0.5623, 0.4133, 0.7549], ["O", "1a", 0.5878, 0.2382, 0.446], ["O", "1a", 0.6096, 0.8221, 0.9976], ["O", "1a", 0.6863, 0.8854, 0.4932], ["O", "1a", 0.7443, 0.0924, 0.9376], ["O", "1a", 0.7552, 0.5623, 0.4138], ["O", "1a", 0.8217, 0.9981, 0.6108], ["O", "1a", 0.8851, 0.4914, 0.6868], ["O", "1a", 0.9089, 0.0597, 0.2568], ["O", "1a", 0.9387, 0.7435, 0.0921], ["O", "1a", 0.9899, 0.3874, 0.1907], ["O", "1a", 0.9971, 0.6096, 0.8221]], "relaxed_in": "r²SCAN+U (U = 2.3 eV on Co and 2.5 eV on Fe)", "starting_structure": "a calculated one from the Materials Project"}, "ground_state": {"method": "r²SCAN+U", "program": "our DFT code", "energy_above_hull_meV_per_atom": 23, "magnetic_order": "ferrimagnetic"}, "notes_on_the_results": {"notes": ["The remaining notes are on the crystal's structure and ground state.", "The crystal's structure is within 0.1 Å of space group R3.", "The crystal's relaxation began in space group R3 with 36 atoms in the primitive cell, and didn't keep that symmetry."]}, "run_times": {"this_property": ["Our DFT code, r²SCAN+U single point with Bader charges (36 atoms, 90 k-points, spin-polarised): 2.9 min on 16 vCPUs (AMD EPYC)."]}}